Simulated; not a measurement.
{"formula": "Nb4WSe10", "space_group": "R3m", "property": "relaxed structure and formation energy", "method": {"name": "r²SCAN+rVV10", "program": "dft", "known_error": "On layered crystals in our tests, it missed measured formation enthalpies by 0.08 eV per atom and volumes by 1.9% on average. Its competing phases and elements may have used any of our builds. Put on one zero, their energies agreed within 0.13 meV per atom in nine of ten, but about one magnetic run in fifty ended in another state."}, "notes": ["The values with spin–orbit coupling rest on a further run, with no atom moved and the spins started along c. All the others leave it out.", "The hull is built from a list of measured and predicted phases of these elements, in the same method. Most of those were relaxed by a learned potential and then loosely by DFT, which in a few left the potential's cell as it was.", "In our tests the cohesive energies of 22 transition metals missed by 0.4 eV per atom on average, and a compound carries its elements' errors in proportion.", "The states at the Fermi level are averaged over about 0.1 eV.", "A label such as Nb1 counts that element's sites, in the structure's order.", "The formation energy is relative to bcc Nb, bcc W and trigonal Se.", "Our list of phases has no other structure of this formula, so none was compared.", "r²SCAN+rVV10 can give a metal moments that are too large, or that the real one lacks, and can choose the wrong order."], "caution": "Some of these results are doubtful; see the notes after them.", "values": {"formation_energy_eV_per_atom": -0.917, "energy_above_hull_meV_per_atom": 13, "cohesive_energy_eV_per_atom": 5.08, "band_gap_eV": 0.0, "states_at_fermi_level_per_eV_per_atom": 0.32, "unenhanced_sommerfeld_coefficient_mJ_per_K2_per_mol_of_atoms": 0.75, "density_g_per_cm3": 6.75, "volume_Å3_per_atom": 22.07, "magnetic_order": "ferromagnetic", "kind_of_order_is_decided_in_this_method": false, "net_moment_μB_per_formula_unit": 3.52, "formation_energy_with_spin_orbit_eV_per_atom": -0.912, "band_gap_with_spin_orbit_eV": 0.0, "states_at_fermi_level_with_spin_orbit_per_eV_per_atom": 0.33, "dimensions_of_bonding": 2, "is_polar": true, "nearest_neighbours_Å": {"W–Se": 2.56, "Nb–Se": 2.6}, "neighbours": {"Nb1, Nb2, Nb3 and Nb4": "6 Se at 2.60 Å and 6 Nb at 3.44 Å [NbSe₆ trigonal prism]", "W": "6 Se at 2.56 Å and 6 W at 3.44 Å [WSe₆ trigonal prism]", "Se1, Se2, Se5, Se6, Se7, Se8, Se9 and Se10": "3 Nb at 2.60 Å", "Se3 and Se4": "3 W at 2.56 Å"}, "lowest_mixture_of_other_formulas": [{"formula": "NbSe2", "space_group": "P6_3/mmc", "share_of_atoms": 0.8, "formation_energy_eV_per_atom": -1.009, "structure_is_from": "the Materials Project"}, {"formula": "WSe2", "space_group": "P6_3/mmc", "share_of_atoms": 0.2, "formation_energy_eV_per_atom": -0.614, "structure_is_from": "the Materials Project"}], "energy_above_that_mixture_meV_per_atom": 13}, "structure": {"cell": {"a": 3.437, "c": 97.058}, "sites": [["Nb", "3a", 0, 0, 0], ["Nb", "3a", 0, 0, 0.2006], ["Nb", "3a", 0, 0, 0.4002], ["Nb", "3a", 0, 0, 0.8004], ["W", "3a", 0, 0, 0.6004], ["Se", "3a", 0, 0, 0.0496], ["Se", "3a", 0, 0, 0.0842], ["Se", "3a", 0, 0, 0.2504], ["Se", "3a", 0, 0, 0.2837], ["Se", "3a", 0, 0, 0.4498], ["Se", "3a", 0, 0, 0.4844], ["Se", "3a", 0, 0, 0.6494], ["Se", "3a", 0, 0, 0.684], ["Se", "3a", 0, 0, 0.85], ["Se", "3a", 0, 0, 0.8846]], "relaxed_in": "r²SCAN+rVV10", "before_relaxation": {"source": "a calculated one, made by putting other elements into a structure from the Materials Project or the Crystallography Open Database and relaxing it with the learned potential PET-OMat", "space_group": "R3m", "cell": {"a": 3.451, "c": 104.556}, "sites": [["Nb", "3a", 0, 0, 0], ["Nb", "3a", 0, 0, 0.1954], ["Nb", "3a", 0, 0, 0.3972], ["Nb", "3a", 0, 0, 0.797], ["W", "3a", 0, 0, 0.5957], ["Se", "3a", 0, 0, 0.0477], ["Se", "3a", 0, 0, 0.0801], ["Se", "3a", 0, 0, 0.2467], ["Se", "3a", 0, 0, 0.278], ["Se", "3a", 0, 0, 0.4474], ["Se", "3a", 0, 0, 0.4798], ["Se", "3a", 0, 0, 0.6504], ["Se", "3a", 0, 0, 0.6829], ["Se", "3a", 0, 0, 0.8459], ["Se", "3a", 0, 0, 0.8783]]}}, "notes_on_the_results": {"notes": ["DFT reaches this structure both by itself and after a learned potential has taken the relaxation's first steps. No distortion of lower symmetry was looked for, except any that an order of spins or orbitals brings, so the crystal may be unstable against one.", "Another state ties with parallel spins, which are shown by convention.", "The crystal's relaxation moved far from the starting structure.", "Through its 6 Se, each Nb shares edges with 6 Nb. Through its 6 Se, W shares edges with 6 W.", "The strongest bonds, judged by their lengths, form layers, and the shortest contact between those is Se–Se at 3.71 Å.", "The magnetic order is undecided, since the lowest states are too close to rank with confidence."]}, "run_times": {"relaxation_and_ground_state": ["The learned potential PET-MAD, first guess at the structure, which DFT may not use (15 atoms): 13 s on 4 vCPUs (AMD EPYC).", "r²SCAN+rVV10 single point, 15 runs: from 9 s (15 atoms, 100 k-points, light settings) to 5.9 min (30 atoms, 50 k-points, spin-polarised, light settings) on 4 vCPUs, summing to 27 min.", "r²SCAN+rVV10 single point, 25 runs (spin-polarised, light settings): from 9 s (15 atoms, 100 k-points) to 2.2 min (30 atoms, 100 k-points) on 16 vCPUs, summing to 21 min.", "r²SCAN+rVV10 relaxation, 3 runs (15 atoms, spin-polarised): from 31 s (64 k-points, 2 steps) to 2.8 min (121 k-points, 6 steps) on 4 vCPUs, summing to 5.0 min.", "r²SCAN+rVV10 relaxation, 3 runs (15 atoms, spin-polarised): from 4 s (121 k-points, 2 steps) to 6 s (392 k-points, 4 steps) on one H100 GPU, summing to 14 s.", "r²SCAN+rVV10 relaxation, 3 runs (spin-polarised): from 47 s (15 atoms, 121 k-points, 7 steps) to 2.9 min (30 atoms, 196 k-points, 4 steps) on 16 vCPUs, summing to 4.7 min.", "r²SCAN+rVV10 single point, 2 runs (30 atoms, 50 k-points, spin-polarised, light settings): 36 to 51 min each on 4 vCPUs.", "r²SCAN+rVV10 single point (30 atoms, 100 k-points, spin-polarised, light settings): 1.8 min on one H100 GPU.", "r²SCAN+rVV10 single point with band energies (15 atoms, 392 k-points, bands at 91 k-points, spin-polarised): 2.3 min on 4 vCPUs (AMD EPYC 9R45).", "r²SCAN+rVV10 single point with density of states (15 atoms, 100 k-points, 800-point k-mesh for the density of states, spin-polarised): 55 s on 16 vCPUs (AMD EPYC).", "r²SCAN+rVV10+SOC single point with density of states (15 atoms, 100 k-points, 800-point k-mesh for the density of states): 20 min on 16 vCPUs (AMD EPYC).", "Together these used 21 vCPU-hours and 2.1 min of an H100."]}}